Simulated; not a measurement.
{"material": "amorphous SiO₂/largely crystalline HfO₂ with an oxide layer of 50% Be and 50% La, at 3.6×10¹⁴ cations/cm²", "family": "thinner and thicker dipole layers between amorphous silica and largely crystalline hafnia", "design": {"dopant": "La", "codopant": "Be", "share": 50, "cations": 4}, "added_cations_1e14_per_cm2": {"Be": 1.81, "La": 1.81}, "method": "Learned potentials made this structure. NEP89 quenched the two films, and PET-MAD relaxed them, and then, with every mass set to 25 u, melted the middle of the stack at 5000 K, held it at 3200 K for 4.5 ps, cooled it to 1400 K in 9 ps and then to 100 K, and relaxed it. r²SCAN at 500 eV (PAW, Γ point, dipole correction) then relaxed it for up to 12 steps, towards 0.12 eV/Å. Atoms tagged 0 stayed where the potentials put them, and those tagged 2 moved as one body. The undoped stacks' and crystalline oxides' values were calculated beforehand in the DFT code, with the same PAW files. A threshold shift is the vacuum step of a blank, which is the same stack with a layer of HfO₂, less this stack's. The blank's layer has as many cations as this one. What HSE06 adds to the blank is taken from a blank with eight. No cell was tested for whether bonds still join the silica to the hafnia.", "check_against_measurements": "At this dose the method failed its check. With La, Al and Y, mean shifts from the blank were 0.165 V off, where predicting no shift gives 0.166, though the three came out in the measured order. From the stack with no layer, which wasn't the check's zero, they were 0.05 V off. The measured values were interpolated or scaled from other doses, and the other elements and quantities are unchecked at this one. No measured shift was compared for Be. Measured with La alone, in other stacks: −55 mV for each 10¹⁴/cm² (Suarez-Segovia et al., IEEE Electron Device Letters), and −0.35 V from a cap of unknown dose (Sato et al., VLSI Symposium 2008).", "limits": "There is no silicon channel, gate metal or fixed charge, and the layer was put at the interface by hand. The potentials have no explicit long-range electrostatics. PET-MAD's energies favour large dipoles more than r²SCAN's do, so it probably exaggerates differences between layers. The slab's free faces can set its gap. The melt's height is fixed by an assumed volume for each oxide, which the added thickness mostly repeats.", "note": "This is one small glass. Its step scatters from glass to glass by 0.6 to 1.2 V, depending on the layer, so only the mean of many is a prediction. A state's shares are as the DFT code divides it among the atoms, and another division would give other shares.", "zero_of_the_shifts": "The blank only adds HfO₂ to HfO₂, which should shift nothing, yet its vacuum step lies 0.21 ± 0.05 V from that of the stack with no layer, for an unknown cause. So the zero of these shifts is unsure by about that much, and those from the blank were mostly more negative than the measured ones.", "threshold_shift_of_all_cells_V": {"mean": -0.301, "standard_error": 0.077, "cells": 127, "mean_from_the_stack_with_no_layer": -0.089}, "r2SCAN": {"vacuum_step_hafnia_less_silica_eV": -0.653, "slab_gap_eV": 4.363, "highest_filled_state_shares": {"O": 0.95, "Si": 0.0, "Hf": 0.04, "La": 0.0, "Be": 0.0}, "lowest_empty_state_shares": {"O": 0.36, "Si": 0.06, "Hf": 0.05, "La": 0.51, "Be": 0.03}, "threshold_shift_V": -0.346, "largest_force_left_eV_per_angstrom": 0.107, "dopants": {"Be": {"effective_coordination_number": 2.98, "oxygen_bond_angstrom": 1.542, "share_of_its_oxygens_on_Si": 0.67, "share_of_its_oxygens_on_Hf": 0.67}, "La": {"effective_coordination_number": 3.36, "oxygen_bond_angstrom": 2.265, "share_of_its_oxygens_on_Si": 0.88, "share_of_its_oxygens_on_Hf": 0.25}}, "Si_O_Si_bridges": 42, "oxygens_on_one_Si": 12, "O_O_bonds": 0}, "structure_from_the_learned_potentials": {"cell_angstrom": [10.5, 10.5, 28.0], "elements": "O O Si O O O O Si Si O O Si O O O Si O O Si Si Si O O Si O O O Si O O Si Si O O O O O Si Si O O O Si Si O O Si O O Si O O O O O O O O O Si O Si Si O O O O Si Si O O Si O Hf O Hf O Hf Hf O O Hf Hf O O O O Hf O O O O O O O Hf O Hf O Hf O Hf O O Hf O O Hf O O O Hf O Hf O O O O O Hf O O O Hf O O O O Hf Hf O Hf Hf Hf O O O Hf O O O O O Hf O La Be O La O O Be O", "tags": "011101000101001110010010000011001100010010101110111010100001101011110111112211121121222211222112111112122111222222221111121112121221121222211222111111111", "positions_angstrom": [[2.293, 9.936, 7.463], [7.675, 0.487, 10.526], [3.429, 10.338, 14.886], [7.986, 5.614, 10.45], [10.026, 10.475, 7.668], [1.681, 3.54, 12.523], [7.614, 9.796, 6.359], [3.198, 8.731, 6.869], [0.568, 2.601, 8.936], [6.445, 3.452, 12.843], [9.346, 1.275, 5.571], [3.99, 0.396, 12.093], [1.461, 1.271, 8.944], [9.196, 4.045, 5.703], [4.095, 4.265, 13.511], [6.603, 6.487, 10.011], [2.273, 9.06, 14.919], [6.15, 9.936, 8.515], [1.002, 10.329, 8.363], [9.405, 6.216, 11.052], [3.392, 6.002, 7.745], [3.493, 7.612, 8.022], [9.004, 7.121, 12.302], [0.441, 7.893, 6.068], [5.853, 1.203, 6.553], [0.282, 7.858, 7.71], [1.754, 5.787, 7.811], [6.083, 5.442, 7.01], [2.582, 5.486, 10.973], [5.108, 0.11, 10.895], [0.398, 6.431, 8.52], [9.341, 2.633, 6.492], [6.922, 7.966, 10.54], [5.202, 6.047, 10.734], [2.081, 8.043, 5.796], [0.166, 2.857, 7.394], [4.703, 9.292, 6.387], [4.027, 4.987, 10.34], [6.062, 10.117, 6.898], [10.09, 9.16, 5.487], [10.009, 4.253, 14.874], [6.029, 2.026, 9.014], [0.788, 5.213, 15.18], [9.2, 10.286, 6.263], [1.053, 9.422, 9.771], [1.23, 3.794, 9.753], [1.063, 9.812, 11.358], [9.614, 5.577, 7.925], [8.843, 2.07, 12.329], [4.899, 3.326, 12.518], [9.722, 2.157, 9.804], [6.267, 6.156, 8.453], [7.166, 8.893, 14.717], [4.55, 5.86, 6.544], [10.04, 8.874, 14.914], [10.116, 6.56, 5.557], [7.469, 5.895, 6.237], [5.995, 3.833, 7.014], [8.076, 2.392, 7.472], [6.206, 0.54, 9.733], [2.891, 1.337, 15.097], [9.087, 5.544, 6.348], [9.101, 1.27, 10.995], [3.85, 4.76, 8.715], [10.058, 0.005, 11.494], [4.505, 3.591, 10.944], [1.01, 8.72, 12.601], [1.354, 4.42, 11.26], [6.465, 2.39, 7.496], [10.293, 4.936, 11.604], [0.024, 6.8, 10.027], [0.919, 8.317, 14.206], [6.32, 4.629, 18.884], [8.171, 0.787, 18.271], [4.628, 0.54, 20.503], [8.12, 1.802, 22.082], [1.152, 10.063, 17.144], [1.205, 6.093, 18.477], [3.118, 2.929, 16.428], [6.366, 2.953, 22.511], [0.938, 6.661, 14.394], [6.404, 8.44, 16.841], [9.866, 4.388, 20.98], [1.094, 2.566, 16.906], [4.627, 5.79, 20.498], [9.873, 0.512, 22.456], [1.116, 0.546, 20.499], [4.622, 7.05, 22.079], [8.256, 7.549, 16.854], [8.484, 10.044, 16.651], [9.875, 8.203, 22.509], [8.123, 8.518, 20.696], [4.624, 8.517, 20.691], [6.329, 9.839, 18.353], [7.983, 4.74, 16.889], [4.62, 1.802, 22.082], [6.419, 1.888, 18.729], [4.558, 5.926, 18.318], [8.086, 2.252, 16.754], [6.395, 3.374, 17.298], [4.275, 9.968, 16.281], [1.117, 1.803, 22.081], [1.191, 7.566, 16.953], [1.117, 3.27, 20.69], [1.119, 7.053, 22.076], [4.2, 9.989, 13.461], [3.043, 1.93, 18.269], [9.751, 3.495, 17.122], [6.376, 0.512, 22.454], [4.62, 3.264, 20.688], [2.869, 5.76, 22.442], [9.872, 9.64, 20.983], [8.115, 5.796, 20.499], [2.868, 4.383, 20.977], [8.117, 3.269, 20.692], [1.111, 5.793, 20.496], [0.551, 5.218, 16.783], [4.621, 4.468, 16.863], [6.365, 7.099, 18.429], [10.013, 8.677, 17.338], [2.786, 4.723, 18.798], [2.87, 8.2, 22.508], [4.995, 1.993, 16.633], [4.723, 0.755, 18.269], [9.826, 4.606, 18.848], [6.37, 5.76, 22.455], [9.907, 7.186, 18.741], [6.37, 8.202, 22.513], [2.857, 8.635, 17.241], [6.375, 9.636, 20.985], [8.128, 0.545, 20.501], [1.168, 1.064, 18.388], [8.151, 6.095, 18.382], [6.368, 4.387, 20.982], [2.163, 4.341, 15.055], [9.867, 2.954, 22.509], [2.87, 0.511, 22.45], [8.121, 7.05, 22.084], [2.869, 2.952, 22.507], [2.945, 7.215, 18.695], [9.742, 9.914, 18.9], [1.122, 8.52, 20.686], [9.866, 5.762, 22.452], [2.873, 9.636, 20.982], [2.449, 0.159, 11.606], [7.678, 8.946, 12.371], [8.528, 9.295, 15.284], [4.588, 7.472, 16.762], [8.478, 4.057, 13.162], [3.127, 9.901, 18.814], [9.825, 1.946, 18.561], [2.644, 3.997, 13.613], [4.316, 1.827, 12.672]]}, "structure_after_r2SCAN": {"cell_angstrom": [10.5, 10.5, 28.0], "elements": "O O Si O O O O Si Si O O Si O O O Si O O Si Si Si O O Si O O O Si O O Si Si O O O O O Si Si O O O Si Si O O Si O O Si O O O O O O O O O Si O Si Si O O O O Si Si O O Si O Hf O Hf O Hf Hf O O Hf Hf O O O O Hf O O O O O O O Hf O Hf O Hf O Hf O O Hf O O Hf O O O Hf O Hf O O O O O Hf O O O Hf O O O O Hf Hf O Hf Hf Hf O O O Hf O O O O O Hf O La Be O La O O Be O", "tags": "011101000101001110010010000011001100010010101110111010100001101011110111112211121121222211222112111112122111222222221111121112121221121222211222111111111", "positions_angstrom": [[2.293, 9.936, 7.463], [7.683, 0.503, 10.51], [3.407, 10.157, 14.706], [7.992, 5.587, 10.458], [10.026, 10.475, 7.668], [1.77, 3.572, 12.461], [7.614, 9.796, 6.359], [3.198, 8.731, 6.869], [0.568, 2.601, 8.936], [6.447, 3.154, 12.352], [9.346, 1.275, 5.571], [3.962, 0.294, 11.996], [1.461, 1.271, 8.944], [9.196, 4.045, 5.703], [4.258, 4.148, 13.432], [6.585, 6.408, 10.022], [2.272, 8.866, 14.713], [6.15, 9.936, 8.515], [1.002, 10.329, 8.363], [9.399, 6.229, 11.06], [3.392, 6.002, 7.745], [3.493, 7.612, 8.022], [8.957, 7.177, 12.253], [0.441, 7.893, 6.068], [5.853, 1.203, 6.553], [0.282, 7.858, 7.71], [1.754, 5.787, 7.811], [6.083, 5.442, 7.01], [2.558, 5.543, 10.931], [5.122, 0.07, 10.839], [0.398, 6.431, 8.52], [9.341, 2.633, 6.492], [6.81, 7.912, 10.496], [5.244, 5.853, 10.771], [2.081, 8.043, 5.796], [0.166, 2.857, 7.394], [4.703, 9.292, 6.387], [3.974, 4.934, 10.333], [6.062, 10.117, 6.898], [10.09, 9.16, 5.487], [10.071, 4.024, 14.564], [6.029, 2.026, 9.014], [0.788, 5.038, 14.92], [9.2, 10.286, 6.263], [1.032, 9.37, 9.706], [1.186, 3.826, 9.742], [1.039, 9.743, 11.286], [9.614, 5.577, 7.925], [8.926, 2.059, 12.327], [4.868, 3.159, 12.338], [9.717, 2.145, 9.781], [6.267, 6.156, 8.453], [7.096, 8.682, 14.55], [4.55, 5.86, 6.544], [10.026, 8.647, 14.731], [10.116, 6.56, 5.557], [7.469, 5.895, 6.237], [5.995, 3.833, 7.014], [8.076, 2.392, 7.472], [6.222, 0.548, 9.716], [2.845, 1.135, 14.937], [9.087, 5.544, 6.348], [9.124, 1.26, 10.986], [3.85, 4.76, 8.715], [10.067, -0.024, 11.436], [4.254, 3.453, 10.848], [1.003, 8.579, 12.433], [1.339, 4.463, 11.243], [6.465, 2.39, 7.496], [10.282, 4.955, 11.632], [0.014, 6.794, 10.022], [0.907, 8.131, 14.015], [6.347, 4.467, 18.59], [8.159, 0.613, 17.991], [4.622, 0.371, 20.206], [8.114, 1.633, 21.785], [1.158, 9.889, 16.886], [1.186, 5.902, 18.184], [3.123, 2.776, 16.232], [6.36, 2.784, 22.214], [0.951, 6.475, 14.119], [6.347, 8.271, 16.604], [9.86, 4.218, 20.682], [1.09, 2.424, 16.661], [4.621, 5.621, 20.2], [9.867, 0.342, 22.159], [1.111, 0.376, 20.201], [4.616, 6.88, 21.782], [8.25, 7.403, 16.56], [8.48, 9.869, 16.397], [9.87, 8.034, 22.212], [8.117, 8.349, 20.398], [4.619, 8.348, 20.393], [6.318, 9.661, 18.119], [7.963, 4.577, 16.54], [4.615, 1.633, 21.785], [6.414, 1.72, 18.457], [4.557, 5.755, 18.03], [8.07, 2.071, 16.465], [6.393, 3.192, 17.026], [4.294, 9.772, 16.068], [1.112, 1.633, 21.783], [1.195, 7.386, 16.685], [1.111, 3.1, 20.392], [1.113, 6.884, 21.778], [4.218, 9.827, 13.302], [3.035, 1.75, 18.031], [9.737, 3.302, 16.823], [6.371, 0.342, 22.156], [4.614, 3.095, 20.39], [2.864, 5.591, 22.144], [9.867, 9.47, 20.685], [8.11, 5.626, 20.201], [2.863, 4.214, 20.679], [8.111, 3.099, 20.394], [1.106, 5.624, 20.198], [0.416, 5.095, 16.492], [4.641, 4.296, 16.6], [6.363, 6.919, 18.142], [10.027, 8.513, 17.094], [2.759, 4.522, 18.455], [2.864, 8.031, 22.21], [4.987, 1.816, 16.371], [4.715, 0.583, 18.009], [9.793, 4.432, 18.547], [6.365, 5.591, 22.158], [9.898, 7.019, 18.469], [6.364, 8.033, 22.215], [2.854, 8.44, 17.009], [6.37, 9.466, 20.687], [8.122, 0.375, 20.203], [1.142, 0.898, 18.114], [8.157, 5.918, 18.068], [6.363, 4.218, 20.684], [2.23, 4.275, 14.928], [9.862, 2.785, 22.212], [2.864, 0.342, 22.152], [8.116, 6.881, 21.786], [2.863, 2.782, 22.21], [2.932, 7.022, 18.441], [9.758, 9.774, 18.622], [1.116, 8.35, 20.388], [9.861, 5.592, 22.154], [2.867, 9.466, 20.685], [2.428, 0.075, 11.518], [7.523, 8.964, 12.293], [8.496, 8.943, 15.143], [4.558, 7.266, 16.494], [8.315, 4.02, 13.069], [3.122, 9.722, 18.548], [9.802, 1.785, 18.273], [2.778, 4.002, 13.511], [4.226, 1.712, 12.628]]}, "run_times": ["melt and quench of 2 cells with the learned potential PET-MAD, 64 runs (153 atoms): 1,815 to 4,744 s each on 4 vCPUs (AMD EPYC, Intel Xeon).", "r²SCAN relaxation, 127 runs (153 atoms): 96 to 649 s each on 16 vCPUs (AMD EPYC, Intel Xeon).", "HSE06 single point, 4 runs (153 atoms): 370 to 755 s each on 16 vCPUs (AMD EPYC, Intel Xeon)."]}